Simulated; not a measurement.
{"formula": "PdTi3Se6", "space_group": "R-3", "property": "optical response and colour of a metal", "method": {"name": "r²SCAN", "program": "dft", "known_error": "In our tests on 21 metals, its reflectance near 633 nm missed the measured one by 4 percentage points in the median, but by 19 to 28 in copper, TiN and AuAl₂, and in an earlier test by 38 in VN."}, "notes": ["The spectrum is that of independent particles, without local fields or spin–orbit coupling. The free electrons' damping isn't calculated, but taken as 0.1 eV. The transitions between bands are smeared by 0.1 eV, and their lifetimes, which would smooth peaks and dips, are left out.", "A reflectance is a flat surface's at normal incidence, and the colour is that of its mirror reflection in daylight. They and ε are means over polarisations. The film is free-standing and has that mean ε, and the sunlight is AM1.5G. The sphere is far smaller than the wavelength, and a value for a range is a mean over photon energy. The dip is the lowest clear local minimum from 390 to 750 nm, and its place is only rough.", "The lowest plasmon is taken as the first energy at which ε₁ rises through zero with an ε₂ under 2, or under 5 if that zero is sharp. The strongest peak of energy loss can lie far higher. Over 8 eV ε₁ often grazes zero, so the plasmon can be many eV wide, and another zero could have counted. Its energy hasn't been tested against measurement."], "structure": {"cell": {"a": 6.213, "c": 18.597}, "sites": [["Pd", "3a", 0, 0, 0], ["Ti", "3b", 0, 0, 0.5], ["Ti", "6c", 0, 0, 0.1655], ["Se", "18f", 0.0007, 0.3397, 0.915]], "relaxed_in": "r²SCAN", "starting_structure": "a calculated one from the Open Quantum Materials Database"}, "values": {"unscreened_plasma_energy_of_free_electrons_eV": 1.93, "polarisation_of_plasmon_and_onset": "none, as they are those of the mean ε", "lowest_plasmon_eV": 19.79, "interband_onset_eV": null, "reflectance_percent": {"450 nm": 39, "550 nm": 35, "633 nm": 43, "650 nm": 45}, "permittivity_at_633_nm": {"ε1": 2.3, "ε2": 13}, "dip_in_reflectance": {"wavelength_nm": 540, "reflectance_percent": 34}, "interband_ε2": {"0.5 eV": 31, "0.75 eV": 30, "1 eV": 21, "1.25 eV": 12, "1.5 eV": 12, "2 eV": 12, "3 eV": 9.7, "5 eV": 6.7}, "colour_CIELAB": {"L*": 67, "a*": 6, "b*": -2, "C*": 6}, "sunlight_absorbed_by_an_opaque_piece_percent": 56, "daylight_through_a_10_nm_film_percent": 40, "width_of_hyperbolic_range_eV": 0.0, "absorption_of_a_small_sphere_in_water_um2_per_um3": {"400 to 700 nm": 16, "700 to 1350 nm": 7.4}, "mean_interband_ε2_from_800_to_2500_nm": 21}, "ground_state": {"method": "r²SCAN", "program": "dft", "energy_above_hull_meV_per_atom": 9, "magnetic_order": "none"}, "notes_on_the_results": {"notes": ["The mean ε₁ first rises through zero at 0.47 eV, but with an ε₂ of 36 that is too damped to count as a plasmon. The lowest zero that is sharp, or has little loss, is the plasmon at 19.79 eV.", "Up to 8 eV, the mean ε₂ of the transitions between bands has a local peak of 16 at 1.8 eV. It is already over 1 at 0.3 eV, the lowest energy that is looked at, so no onset is given. A clear window, in which it stays under 1 just above the plasmon, is looked for only where the plasmon lies under 5 eV.", "Between 0.5 and 5 eV, a small sphere of it in water absorbs with its most prominent peak at 1.29 eV, where its cross-section for each volume is 9.3 μm² per μm³ and ε is 1.3 + 11i for the polarisation that absorbs most. By 5 eV that cross-section has risen further, to 64. The sphere's plasmon needs ε₁ near −3.5 and a small ε₂.", "From 5.21 eV to 5.55 eV, ε₁ is negative for one polarisation and positive for another, and that is the widest of several such stretches. But to count as hyperbolic it has to be larger in size than ε₂ in both, and no such range is 0.05 eV wide. Within that stretch it comes nearest at 5.40 eV, where ε is −0.55 + 5.9i across c and 1.0 + 6.8i along c."]}, "run_times": {"this_property": ["r²SCAN single point with independent-particle optics (10 atoms, 320 k-points, 156 bands, k·p interpolation between the k-points): 2.3 min on 4 vCPUs (AMD EPYC)."]}}